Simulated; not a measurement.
{"formula": "Zr3SiO8", "space_group": "I-42m", "property": "effective masses", "method": {"name": "r²SCAN without spin–orbit coupling or phonons, as the bare bands' conductivity masses, averaged over each edge's carriers at 300 K", "program": "The DFT code and BoltzTraP2 26.3.1", "known_error": "In our tests against HSE06 with spin–orbit coupling, r²SCAN's mean masses were 8% off for the electrons of 12 semiconductors and 13% off for the holes of nine, which were mostly too light."}, "notes": ["A carrier's mass is the harmonic mean over directions.", "The distance to the next band is the least at one k-point, among the states within 0.1 eV of the edge.", "Coordinates of k are in the reciprocal axes of the conventional cell.", "The remaining notes are on the crystal's structure and ground state.", "The gap in r²SCAN is typically 20 to 30% too narrow, by our tests."], "values": {"electron_mass_mₑ": 2.0, "electron_masses_by_direction_mₑ": {"in the ab plane": 1.6, "along c": 5.5}, "electron_density_of_states_mass_mₑ": 3.5, "effective_density_of_conduction_states_at_300_K_per_cm3": 1.6e+20, "conduction_bottom_at": "zone-boundary point k = (0.5, 0.5, 0)", "distance_to_the_next_conduction_band_eV": 0.0, "hole_mass_mₑ": 2.8, "hole_masses_by_direction_mₑ": {"in the ab plane": 3.0, "along c": 2.5}, "hole_density_of_states_mass_mₑ": 4.8, "effective_density_of_valence_states_at_300_K_per_cm3": 2.6e+20, "valence_top_at": "zone-boundary point k = (0, 0, 1)", "distance_to_the_next_valence_band_eV": 0.0}, "structure": {"cell": {"a": 4.966, "c": 10.455}, "sites": [["Zr", "2a", 0, 0, 0], ["Zr", "4d", 0, 0.5, 0.25], ["Si", "2b", 0, 0, 0.5], ["O", "8i", 0.1893, 0.1893, 0.1613], ["O", "8i", 0.201, 0.201, 0.4161]], "relaxed_in": "r²SCAN", "starting_structure": "a calculated one from the Open Quantum Materials Database"}, "ground_state": {"method": "r²SCAN", "program": "dft", "energy_above_hull_meV_per_atom": 47, "magnetic_order": "none"}, "notes_on_the_results": {"notes": ["Two bands meet at the valence top."]}, "run_times": {"this_property": ["r²SCAN single point with band energies, 2 runs (12 atoms, 75 k-points): 3 s (bands at 7 k-points) and 11 s (bands at 48 k-points) on 4 vCPUs (AMD EPYC).", "r²SCAN single point with band energies, 4 runs (12 atoms, 75 k-points): from 9 s (bands at 245 k-points) to 14 s (bands at 264 k-points) on 16 vCPUs (AMD EPYC), summing to 47 s.", "BoltzTraP2, band interpolation and Boltzmann transport (12 atoms, 7 bands, 528 irreducible k-points): 22 s on 4 vCPUs (Intel Xeon).", "Together these used 15 vCPU-minutes."]}}